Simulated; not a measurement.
{"step": "OCHNCHO* + O* → OCHNCO* + OH*", "face": "Cu(111)", "about": "Part of a network of reactions for the thermal atomic layer deposition of Cu on itself. The slab was cut from the crystal at rev-vdW-DF2's lattice (a = 3.608 Å), and is 6.2 Å thick, with its lowest 50% of atoms held. In rev-vdW-DF2's tests of this slab with Cl, CO and an adatom, a finer k-mesh than the energies' moved an energy of adsorption by up to 0.02 eV (1.4%), a wider cell (where the site was the same) by 0.03 eV (2.2%), and more held layers by 0.04 eV (3.0%), where the percentages are of those energies' mean size.", "method": "Plane-wave PAW DFT in our DFT code. rev-vdW-DF2 made the structures and vibrations, from starts that learned potentials proposed, and r²SCAN+rVV10, optB88-vdW and RPBE are single points on those structures. optB88-vdW is close kin to rev-vdW-DF2, so their agreement shows little, and RPBE has no dispersion, so it binds large fragments too weakly. A star marks what is adsorbed. Each fragment is alone in its cell on a clean face, where a film that grows is crowded and rough. Energies are electronic, with no zero-point energy unless they say so. The slab is Cu64, with its lowest 32 atoms held, in a cell of 0.90 nm² by 22.5 Å, with a dipole correction. Its k-mesh is 2×2 shifted for structures and 4×4 shifted for energies, which are extrapolated from a Gaussian smearing of 0.2 eV. Each energy had a search for lower electronic states. rev-vdW-DF2's also tested for a magnet, and the other methods have spin only where it found one. Wavenumbers are with the slab held still, so by the reduced mass the stretch of a bond to one of its atoms is too low, by up to about half where that atom is much the lighter. Reactants and products are each at their lowest found, and apart, from runs that aren't among those timed here. Atoms count as bonded within 1.22 times the sum of their covalent radii plus 0.1 Å, and hollows of different stacking aren't told apart.", "search": "The learned potential PET-MAD began 18 scans and 40 guesses with the bonds half made, and refined the lowest, which it also tried at 24 other places. Another learned potential climbed from 32 copies of the lowest tops. DFT tried 4 of the lowest paths, and a lower one may exist. Moves between sites and conformers are taken to be faster than the step. One calculator jumped between all these structures, which is the likely cause of any warning on its trajectory's energy.", "known_errors": ["Against 15 barriers of small molecules on Ru, Rh, Ir and NiAl, derived from measurements (three are those of functionals that match molecular beams, one of them RPBE), the mean absolute error was 0.41 eV (46% of the mean size) in rev-vdW-DF2, 0.50 (55%) in r²SCAN+rVV10, 0.35 (39%) in optB88-vdW and 0.16 (18%) in RPBE. On average rev-vdW-DF2 put the 7 from the gas 0.56 eV (77%) too low, the 5 splittings on the surface 0.29 eV (31%) too low and the 3 recombinations 0.28 eV (22%) too high. In rev-vdW-DF2, 29 differences between them of over 0.2 eV (0.87 on average) were 58% off, and 86% had the right sign. So rev-vdW-DF2 missed our pass mark (0.2 eV and 25%, with differences under 50% off and 85% right in sign). RPBE met it. Trends between faces are barely tested. No measured case had a halogen, a precursor or a large ligand, or was on Mo or a silicide.", "A random 162 steps were searched again on PET-MAD alone, about three times as hard and from another seed. In rev-vdW-DF2 its top was over 0.1 eV lower (about 14% of a typical barrier) in 24, and that much higher in 11. Only 10 of the lower ones were converged saddles that lead to the products, and those were at most 0.5 eV lower.", "As a test of the program alone, VASP made r²SCAN+rVV10 single points on the same structures for 1099 steps of smaller fragments without spin. Its barriers differed from our DFT code's by a mean 0.004 eV (0.6% of their mean size), and by at most 0.03."], "outcome": "The top is a saddle that was converged on DFT's forces, with a negative curvature along its mode. DFT relaxations from its two sides gave the structures before and after it. Those could stop at 0.05 eV/Å, so either may be a shelf and no true minimum.", "top_above_the_reactants_eV": {"rev-vdW-DF2": 1.55, "r²SCAN+rVV10": 1.62, "optB88-vdW": 1.58, "RPBE": 1.71, "range": "0.16 eV, 10% of their mean size (0.07 eV without RPBE)"}, "reaction_energy_eV": {"rev-vdW-DF2": 0.37, "r²SCAN+rVV10": 0.36, "optB88-vdW": 0.43, "RPBE": 0.43, "range": "0.07 eV, 18% of their mean size (0.07 eV without RPBE)", "signs": "agree"}, "rates": {"about": "By transition-state theory, at kT/h over the highest in free energy of the top and the two sides, with no tunnelling, diffusion or count of equivalent paths. Where two fragments meet, a constant is per site, and is to be multiplied by both coverages. The adsorbate's atoms vibrate harmonically on a rigid slab, with imaginary modes and those under 50 cm⁻¹ raised to that, which understates the entropy of what is loosely bound.", "°C": [200, 300, 400], "forward": {"rev-vdW-DF2_zero_point_change_to_the_top_eV": -0.19, "rev-vdW-DF2_prefactor_over_the_top_at_300_°C_per_s": "6.7e+12", "log10_rate_constant_per_s": {"rev-vdW-DF2": [-1.7, 0.9, 2.7], "r²SCAN+rVV10": [-2.5, 0.3, 2.2], "optB88-vdW": [-2.1, 0.6, 2.5], "RPBE": [-3.5, -0.6, 1.5], "range": [1.8, 1.5, 1.2], "range_without_RPBE": [0.8, 0.6, 0.5]}}, "backward": {"rev-vdW-DF2_zero_point_change_to_the_top_eV": -0.11, "rev-vdW-DF2_prefactor_over_the_top_at_300_°C_per_s": "2.0e+12", "log10_rate_constant_per_s": {"rev-vdW-DF2": [1.0, 2.9, 4.3], "r²SCAN+rVV10": [0.1, 2.2, 3.7], "optB88-vdW": [1.3, 3.2, 4.5], "RPBE": [-0.1, 2.1, 3.6], "range": [1.4, 1.1, 0.9], "range_without_RPBE": [1.2, 1.0, 0.8]}}}, "in_rev-vdW-DF2": {"apart": {"OCHNCHO*": "O to 1 Cu (×2); N to 1 Cu", "O*": "O to 3 Cu", "OH*": "O to 3 Cu", "OCHNCO*": "C to 1 Cu; N to 2 Cu; O to 1 Cu"}, "along_the_path": {"before": {"eV_against_the_top_on_the_structures_mesh": -1.61, "parting_C2–H3_Å": 1.11, "forming_H3–O8_Å": 4.33, "bonded": "O to 1 Cu (×2); N to 1 Cu; O to 3 Cu"}, "top": {"eV_against_the_top_on_the_structures_mesh": 0.0, "parting_C2–H3_Å": 1.46, "forming_H3–O8_Å": 1.19, "bonded": "O to 1 Cu (×2); N to 1 Cu; O to 3 Cu"}, "after": {"eV_against_the_top_on_the_structures_mesh": -0.67, "parting_C2–H3_Å": 3.56, "forming_H3–O8_Å": 0.97, "bonded": "O to 1 Cu (×2); N to 1 Cu; O to 3 Cu"}}, "at_the_top": {"bonds_to_the_slab_Å": {"O1–Cu(s)": [2.07], "N4–Cu(s)": [2.0], "O7–Cu(s)": [2.06], "O8–Cu(s)": [1.97, 1.99, 2.05]}, "own_bonds_Å": {"O1–C2": 1.26, "C2–N4": 1.39, "N4–C5": 1.34, "C5–H6": 1.1, "C5–O7": 1.26, "H3–O8": 1.19}, "bader_charge_e": -1.57, "bader_charges_e": {"O1": -1.12, "C2": 1.02, "H3": 0.45, "N4": -1.16, "C5": 1.32, "H6": 0.08, "O7": -1.12, "O8": -1.04}, "work_function_eV": {"clean": 5.02, "with_it": 4.98}, "d_band_centre_of_the_bonded_atoms_when_clean_eV": -2.44, "largest_move_of_a_slab_atom_Å": 0.16, "wavenumbers_cm-1": "1354i 81 101 120 200 232 241 275 291 307 363 388 532 593 713 950 1043 1206 1269 1325 1334 1388 1509 2954", "structure_Å": "O1 0.00 0.00 1.94; C2 1.11 0.48 2.29; H3 1.14 1.94 2.15; N4 2.27 -0.18 1.89; C5 3.43 -0.01 2.56; H6 3.38 0.48 3.55; O7 4.54 -0.39 2.13; O8 1.09 2.82 1.36; Cu(s) -0.27 -0.86 0.09; Cu(s) 2.32 -0.88 0.02; Cu(s) 4.87 -0.83 0.14; Cu(s) 1.04 1.41 -0.13; Cu(s) -0.30 3.60 0.15; Cu(s) 2.39 3.63 0.13"}}, "run_times": ["a search for a fragment's poses with the learned potential PET-MAD (71 atoms): 1,017 s on 16 vCPUs (Intel Xeon).", "a search for a step's saddles with the learned potential PET-MAD (72 atoms): 774 s on 16 vCPUs (Intel Xeon).", "rev-vdW-DF2 search for a saddle and its ends in our DFT code, with the learned potential PET-MAD choosing the steps, 2 runs (72 atoms): 1,334 to 1,386 s each on 16 vCPUs (Intel Xeon).", "rev-vdW-DF2 relaxation of a slab in our DFT code (64 atoms): 33 s on 16 vCPUs (AMD EPYC).", "rev-vdW-DF2 single point on a slab in our DFT code, with a search for lower electronic states, 3 runs (64 to 72 atoms): 61 to 398 s each on 16 vCPUs (AMD EPYC, Intel Xeon).", "r²SCAN+rVV10 single point on a slab in our DFT code, with a search for lower electronic states, 2 runs (64 to 72 atoms): 156 to 304 s each on 16 vCPUs (AMD EPYC, Intel Xeon).", "optB88-vdW single point on a slab in our DFT code, with a search for lower electronic states, 2 runs (64 to 72 atoms): 51 to 83 s each on 16 vCPUs (AMD EPYC).", "RPBE single point on a slab in our DFT code, with a search for lower electronic states, 2 runs (64 to 72 atoms): 42 to 87 s each on 16 vCPUs (AMD EPYC, Intel Xeon).", "searches for saddles and their ends with a learned potential, and not DFT (72 atoms): 18 s on one shared H100.", "rev-vdW-DF2 force constants of an adsorbate by finite differences in our DFT code, 2 runs (72 atoms): 295 to 342 s each on 16 vCPUs (AMD EPYC)."]}